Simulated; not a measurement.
{"formula": "LaWB4", "space_group": "Pbam", "property": "elastic stiffness", "method": {"name": "r²SCAN, from the stresses under strains of about 1% with the atoms relaxed, at 0 K", "program": "dft", "known_error": "In our tests of r²SCAN on semiconductors and insulators without moments, the bulk modulus was typically 6% from the measured one (167 crystals), and the shear modulus 4%, mostly too high (57). The strained cells have tetrahedra with Blöchl's correction."}, "notes": ["The constants are the independent ones, in Voigt's notation, with x along a and y in the plane of a and b.", "The first three moduli are a polycrystal's, as Hill's means of Reuss's and Voigt's bounds, and they give the sound speeds and the Debye temperature. The hydrostatic bulk modulus is a single crystal's, in the limit of zero pressure. The minimum conductivity is Cahill's estimate of what vibrations alone would carry in the same solid fully disordered, at high temperature, and isn't the crystal's.", "An elastically stable crystal can still have unstable vibrations.", "The values leave out spin–orbit coupling.", "The remaining notes are on the crystal's structure and ground state.", "In an intermetallic compound, boride, carbide or silicide of a transition metal, the gap in r²SCAN can be too wide as well as too narrow."], "structure": {"cell": {"a": 6.187, "b": 11.986, "c": 3.75}, "sites": [["La", "4g", 0.1238, 0.1507, 0], ["W", "4g", 0.1256, 0.4182, 0], ["B", "4h", 0.0238, 0.6878, 0.5], ["B", "4h", 0.1109, 0.5452, 0.5], ["B", "4h", 0.1418, 0.9674, 0.5], ["B", "4h", 0.224, 0.8182, 0.5]], "relaxed_in": "r²SCAN", "starting_structure": "a calculated one from the Alexandria database"}, "values": {"bulk_modulus_GPa": 202, "shear_modulus_GPa": 177, "young_modulus_GPa": 411, "poisson_ratio": 0.16, "elastically_stable": true, "elastic_constants_GPa": {"C11": 441, "C12": 45.4, "C13": 111, "C22": 431, "C23": 118, "C33": 400, "C44": 208, "C55": 206, "C66": 152}, "density_g_per_cm3": 8.74, "hydrostatic_bulk_modulus_GPa": 202, "bulk_modulus_bounds_GPa": [202, 202], "shear_modulus_bounds_GPa": [175, 180], "universal_anisotropy_index": 0.15, "bulk_over_shear_modulus": 1.14, "young_moduli_along_x_y_z_GPa": [410, 396, 346], "linear_compressibilities_along_x_y_z_per_TPa": [1.71, 1.73, 1.51], "longitudinal_sound_speed_km_per_s": 7.08, "transverse_sound_speed_km_per_s": 4.5, "mean_sound_speed_km_per_s": 4.95, "debye_temperature_K": 651, "minimum_lattice_thermal_conductivity_W_per_m_K": 1.7}, "ground_state": {"method": "r²SCAN", "program": "dft", "energy_above_hull_meV_per_atom": 34, "magnetic_order": "none"}, "run_times": {"this_property": ["r²SCAN relaxation in a fixed cell for the elastic constants, 6 runs (24 atoms, 1,188 k-points, 5 steps): 60 s to 2.5 min each on 16 vCPUs (Intel Xeon), summing to 9.2 min."]}}